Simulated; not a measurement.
{"formula": "CuAlIBr3", "space_group": "P1", "property": "Bader charges", "method": {"name": "r²SCAN+rVV10, with Bader's analysis of the density", "program": "our DFT code", "known_error": "In our tests on over 100 crystals, our DFT code's and VASP's mean charges of an element differed by 0.01 e in the median, and by about 0.3 e at most, in perchlorates, where our DFT code's match a calculation with all the electrons."}, "notes": ["A Bader charge is not an oxidation state: in a salt it's usually smaller, and in an alloy it also counts how the atoms share the space.", "Our own script averages the atoms' charges, and gives any maximum of the density on a bond between two like atoms of a non-metal or metalloid to those atoms.", "The values leave out spin–orbit coupling.", "The remaining notes are on the crystal's structure and ground state.", "r²SCAN binds monovalent Cu in halides too weakly against divalent Cu and the metal, by 0.3 to 0.5 eV for each Cu atom in our tests against measurement. So it makes the real CuCl, CuBr and CuI unstable, and halides with less Cu too stable.", "r²SCAN+rVV10 puts Cu's and Ag's filled d levels too high, so such a compound's gap is typically 1 to 2 eV too narrow, and can close."], "structure": {"cell": {"a": 5.727, "b": 5.812, "c": 6.66, "alpha": 66.14, "beta": 65.25, "gamma": 90.65}, "sites": [["Cu", "1a", 0, 0, 0], ["Al", "1a", 0.7403, 0.237, 0.5049], ["I", "1a", 0.1366, 0.6127, 0.2474], ["Br", "1a", 0.3891, 0.3584, 0.7485], ["Br", "1a", 0.6254, 0.128, 0.2536], ["Br", "1a", 0.8574, 0.8877, 0.7436]], "relaxed_in": "r²SCAN+rVV10", "starting_structure": "a calculated one from the Open Quantum Materials Database"}, "values": {"mean_charges_e": {"Cu": 0.5, "Al": 2.31, "I": -0.62, "Br": -0.73}, "mean_basin_volumes_Å3": {"Cu": 16.1, "Al": 5.8, "I": 45.4, "Br": 37.5}}, "ground_state": {"method": "r²SCAN+rVV10", "program": "our DFT code", "energy_above_hull_meV_per_atom": 35, "magnetic_order": "none"}, "run_times": {"this_property": ["Our DFT code, r²SCAN+rVV10 single point with Bader charges (6 atoms, 280 k-points): 21 s on 16 vCPUs (Intel Xeon)."]}}